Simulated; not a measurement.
{"formula": "FeSnSbO6", "space_group": "P4_2nm", "property": "infrared spectrum", "method": {"name": "r²SCAN+U (U = 2.5 eV on Fe), from the harmonic vibrations at Γ and the Born charges, with those charges from Berry phases, and with the electronic permittivity in HSE06", "program": "dft", "known_error": "In our tests of r²SCAN on 200 measured infrared and Raman lines of 41 crystals, half of the frequencies were within 1.6% and nine in ten within 7%, soft ones worst, but no intensity was compared with a measurement; none of those tests was on a magnet."}, "notes": ["In our tests HSE06's electronic permittivity was 5% below the measured one in MnO, and 7 to 25% below PBEsol+U's in four oxides.", "By symmetry, the optical modes are 3B1 + 9B2, seen in Raman spectra alone; 8A1 + 14E, seen in both Raman and infrared spectra; and 3A2, seen in neither.", "Only a few kinds of bond are examined in naming a mode's motion, so it may also stretch others.", "The magnetic order has less symmetry than the atoms, and the modes are averaged over its domains, so any splitting that it causes is left out.", "The lines are at their harmonic, transverse frequencies. Stability away from Γ wasn't calculated. Intensities are areas, averaged over directions and for a mole of the formula as it's written. A relative one has the largest as 100, and is null where symmetry forbids the line. Brackets give the direction of the field that is absorbed. Only the main shares of the kinetic energy are given.", "The values leave out spin–orbit coupling.", "The remaining notes are on the crystal's structure and ground state.", "In our tests on oxides, the gap in r²SCAN with a U missed measured ones by 0.5 eV on average, and was about as often too wide as too narrow.", "r²SCAN+U can choose the wrong magnetic order, or give one to a crystal that really has none."], "structure": {"cell": {"a": 4.686, "c": 9.366}, "sites": [["Fe", "2a", 0, 0, 0], ["Sn", "2a", 0, 0, 0.3321], ["Sb", "2a", 0, 0, 0.666], ["O", "4c", 0.19, 0.19, 0.8298], ["O", "4c", 0.1994, 0.1994, 0.1641], ["O", "4c", 0.195, 0.195, 0.5045]], "relaxed_in": "r²SCAN+U (U = 2.5 eV on Fe)", "starting_structure": "a guess, made by putting other elements into another crystal's structure, and relaxing or resizing it with learned potentials"}, "values": {"infrared_active_lines": 22, "strongest_line_cm-1": 441, "its_intensity_km_per_mol": 2503, "total_intensity_km_per_mol": 7881, "highest_polar_longitudinal_frequency_cm-1": 765, "lines": [{"frequency_cm-1": 112, "symmetry": "E (⊥ c)", "relative_intensity": 0, "raman_active": true, "kinetic_energy": "Sn 55%, Sb 36%"}, {"frequency_cm-1": 127, "symmetry": "B1", "relative_intensity": null, "raman_active": true, "kinetic_energy": "O 100%"}, {"frequency_cm-1": 134, "symmetry": "E (⊥ c)", "relative_intensity": 0, "raman_active": true, "kinetic_energy": "Fe 53%, Sb 25%, Sn 15%"}, {"frequency_cm-1": 160, "symmetry": "B2", "relative_intensity": null, "raman_active": true, "kinetic_energy": "Sn 43%, Sb 32%, Fe 18%"}, {"frequency_cm-1": 203, "symmetry": "A2", "relative_intensity": null, "raman_active": false, "kinetic_energy": "O 100%"}, {"frequency_cm-1": 215, "symmetry": "E (⊥ c)", "relative_intensity": 4, "raman_active": true, "kinetic_energy": "Sn 53%, O 25%, Sb 17%"}, {"frequency_cm-1": 237, "symmetry": "E (⊥ c)", "relative_intensity": 18, "raman_active": true, "kinetic_energy": "Fe 71%, O 19%"}, {"frequency_cm-1": 243, "symmetry": "A2", "relative_intensity": null, "raman_active": false, "kinetic_energy": "O 100%"}, {"frequency_cm-1": 247, "symmetry": "B2", "relative_intensity": null, "raman_active": true, "kinetic_energy": "Sb 46%, Sn 37%, O 17%"}, {"frequency_cm-1": 265, "symmetry": "E (⊥ c)", "relative_intensity": 46, "raman_active": true, "kinetic_energy": "O 87%"}, {"frequency_cm-1": 274, "symmetry": "E (⊥ c)", "relative_intensity": 2, "raman_active": true, "kinetic_energy": "O 45%, Sb 25%, Fe 18%"}, {"frequency_cm-1": 280, "symmetry": "E (⊥ c)", "relative_intensity": 1, "raman_active": true, "kinetic_energy": "O 85%"}, {"frequency_cm-1": 290, "symmetry": "B2", "relative_intensity": null, "raman_active": true, "kinetic_energy": "Fe 68%, O 16%"}, {"frequency_cm-1": 290, "symmetry": "A1 (∥ c)", "relative_intensity": 0, "raman_active": true, "kinetic_energy": "Sn 62%, Sb 23%"}, {"frequency_cm-1": 311, "symmetry": "A1 (∥ c)", "relative_intensity": 8, "raman_active": true, "kinetic_energy": "Fe 72%, Sb 26%"}, {"frequency_cm-1": 314, "symmetry": "E (⊥ c)", "relative_intensity": 15, "raman_active": true, "kinetic_energy": "Sb 34%, Fe 25%, O 25%"}, {"frequency_cm-1": 329, "symmetry": "B1", "relative_intensity": null, "raman_active": true, "kinetic_energy": "O 100%"}, {"frequency_cm-1": 364, "symmetry": "B1", "relative_intensity": null, "raman_active": true, "kinetic_energy": "O 100%"}, {"frequency_cm-1": 393, "symmetry": "A2", "relative_intensity": null, "raman_active": false, "kinetic_energy": "O 100%"}, {"frequency_cm-1": 441, "symmetry": "A1 (∥ c)", "relative_intensity": 100, "raman_active": true, "kinetic_energy": "O 75%, Sb 17%", "motion": "stretches Fe–O and Sb–O"}, {"frequency_cm-1": 449, "symmetry": "E (⊥ c)", "relative_intensity": 0, "raman_active": true, "kinetic_energy": "O 98%", "motion": "stretches Fe–O"}, {"frequency_cm-1": 481, "symmetry": "E (⊥ c)", "relative_intensity": 5, "raman_active": true, "kinetic_energy": "O 96%", "motion": "stretches Fe–O"}, {"frequency_cm-1": 520, "symmetry": "E (⊥ c)", "relative_intensity": 22, "raman_active": true, "kinetic_energy": "O 96%", "motion": "stretches Fe–O"}, {"frequency_cm-1": 537, "symmetry": "B2", "relative_intensity": null, "raman_active": true, "kinetic_energy": "O 93%", "motion": "stretches Fe–O"}, {"frequency_cm-1": 558, "symmetry": "A1 (∥ c)", "relative_intensity": 0, "raman_active": true, "kinetic_energy": "O 99%", "motion": "stretches Fe–O"}, {"frequency_cm-1": 561, "symmetry": "E (⊥ c)", "relative_intensity": 12, "raman_active": true, "kinetic_energy": "O 97%", "motion": "stretches Sb–O"}, {"frequency_cm-1": 586, "symmetry": "A1 (∥ c)", "relative_intensity": 2, "raman_active": true, "kinetic_energy": "O 99%"}, {"frequency_cm-1": 602, "symmetry": "B2", "relative_intensity": null, "raman_active": true, "kinetic_energy": "O 93%", "motion": "stretches Fe–O"}, {"frequency_cm-1": 609, "symmetry": "E (⊥ c)", "relative_intensity": 9, "raman_active": true, "kinetic_energy": "O 94%", "motion": "stretches Sb–O"}, {"frequency_cm-1": 620, "symmetry": "E (⊥ c)", "relative_intensity": 69, "raman_active": true, "kinetic_energy": "O 94%", "motion": "stretches Sb–O"}, {"frequency_cm-1": 630, "symmetry": "A1 (∥ c)", "relative_intensity": 0, "raman_active": true, "kinetic_energy": "O 100%", "motion": "stretches Sb–O"}, {"frequency_cm-1": 637, "symmetry": "B2", "relative_intensity": null, "raman_active": true, "kinetic_energy": "O 94%", "motion": "stretches Sb–O"}, {"frequency_cm-1": 657, "symmetry": "B2", "relative_intensity": null, "raman_active": true, "kinetic_energy": "O 89%"}, {"frequency_cm-1": 705, "symmetry": "B2", "relative_intensity": null, "raman_active": true, "kinetic_energy": "O 90%", "motion": "stretches Sb–O"}, {"frequency_cm-1": 720, "symmetry": "A1 (∥ c)", "relative_intensity": 0, "raman_active": true, "kinetic_energy": "O 99%", "motion": "stretches Sb–O and Fe–O"}, {"frequency_cm-1": 750, "symmetry": "A1 (∥ c)", "relative_intensity": 0, "raman_active": true, "kinetic_energy": "O 99%", "motion": "stretches Sb–O"}, {"frequency_cm-1": 774, "symmetry": "B2", "relative_intensity": null, "raman_active": true, "kinetic_energy": "O 99%", "motion": "stretches Sb–O"}]}, "ground_state": {"method": "r²SCAN+U", "program": "dft", "energy_above_hull_meV_per_atom": 0, "magnetic_order": "antiferromagnetic"}, "notes_on_the_results": {"notes": ["The Born charges, as means over directions and each element's atoms, are 3.94 for Fe, 4.38 for Sn, 5.04 for Sb and −2.23 for O. A line's dipole needn't follow from the mean Born charges, since their principal values run from −3.11 to −1.32 for O."]}, "run_times": {"this_property": ["r²SCAN+U finite-difference Γ-point phonons with their ground state (36 atoms, 32 k-points, spin-polarised): 20 min on 16 vCPUs (AMD EPYC).", "r²SCAN+U single point with Berry-phase polarisation, 55 runs (36 atoms, 54 k-points, spin-polarised): 28 to 66 s each on 16 vCPUs (AMD EPYC), summing to 49 min.", "HSE06 single point (36 atoms, 12 k-points, spin-polarised): 57 s on 16 vCPUs (AMD EPYC).", "HSE06 DFPT permittivity and Born charges with their ground state (36 atoms, 12 k-points, further k-points of its own for the field's response, spin-polarised): 12 min on 32 vCPUs (AMD EPYC).", "Together these used 25 vCPU-hours."]}}